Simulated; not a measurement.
{"formula": "Sn(SO3)2", "space_group": "P2_1/c", "property": "band gap under pressure", "method": {"name": "r²SCAN, from cells of slightly less and more volume with the shape and atoms relaxed, at 0 K", "program": "dft", "known_error": "In our tests of r²SCAN on nine mostly stiff crystals without moments, the gap's dE/d ln V was on average 1.0 eV from the measured one and its dE/dP 7 meV per GPa, though a soft crystal's error per GPa can be many times that."}, "notes": ["The slopes leave out spin–orbit coupling, which can change them.", "The remaining notes are on the crystal's structure and ground state.", "The gap in r²SCAN is typically 20 to 30% too narrow, by our tests."], "caution": "Some of these results are doubtful; see the notes after them.", "values": {"gap_slope_with_pressure_meV_per_GPa": null, "gap_slope_with_log_volume_eV": null, "least_direct_gap_slope_with_log_volume_eV": null, "hydrostatic_bulk_modulus_GPa": null}, "structure": {"cell": {"a": 4.734, "b": 8.421, "c": 7.083, "beta": 114}, "sites": [["Sn", "2a", 0, 0, 0], ["S", "4e", 0.3432, 0.1589, 0.7092], ["O", "4e", 0.0859, 0.0769, 0.7522], ["O", "4e", 0.2746, 0.1619, 0.2107], ["O", "4e", 0.3693, 0.6511, 0.581]], "relaxed_in": "r²SCAN", "starting_structure": "a guess, made by putting other elements into another crystal's structure, and relaxing or resizing it with learned potentials"}, "ground_state": {"method": "r²SCAN", "program": "dft", "energy_above_hull_meV_per_atom": 53, "band_gap_eV": 3.39, "band_gap_with_spin_orbit_eV": 3.39, "magnetic_order": "none"}, "notes_on_the_results": {"notes": ["Under pressure the structure rearranges, with atoms moving by up to 0.13 Å, so the numbers that follow may be far off, and don't count as results. With 2% less and more volume (steps of 0.02 in ln V), and the shape and atoms relaxed, the pressure changes by +0.55 and −0.48 GPa, which is a bulk modulus of 25.8 GPa. Each 1% of volume changes a by 0.41%, b by 0.32% and c by 0.93%, and the angles too. The r²SCAN gap changes by +37 meV when squeezed and by −8 meV when stretched. Those make no single slope. The squeezed side alone gives a dE/d ln V of −1.87 eV and the stretched side −0.38, and neither counts as a result. The least direct gap changes by +36 meV when squeezed and by −36 meV when stretched, so its dE/d ln V is −1.81 eV and its dE/dP is 70.1 meV per GPa.", "Its elastic constants didn't settle whether the structure is mechanically stable, and these results are for it with its symmetry kept."]}, "run_times": {"this_property": ["r²SCAN relaxation in a fixed cell, 9 runs (18 atoms, 144 k-points): from 11 s (2 steps) to 27 s (6 steps) on 16 vCPUs (AMD EPYC), summing to 3.1 min.", "r²SCAN single point with band energies, 3 runs (18 atoms, 40 k-points): from 8 s to 9 s (both of those: bands at 51 k-points) on 16 vCPUs (AMD EPYC), summing to 26 s.", "Together these used 57 vCPU-minutes."]}}